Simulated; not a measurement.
{"formula": "Ce2Br3Cl", "space_group": "C2/m", "property": "a calculation that gave no result", "of": {"calculation": "relaxation and ground state"}, "method": {"name": "r²SCAN+rVV10", "program": "dft"}, "structure": {"cell": {"a": 18.607, "b": 4.018, "c": 14.169, "beta": 126.75}, "sites": [["Ce", "4i", 0.2455, 0, 0.1097], ["Ce", "4i", 0.2507, 0, 0.6129], ["Br", "4i", 0.1287, 0, 0.194], ["Br", "4i", 0.3857, 0, 0.5608], ["Br", "4i", 0.3866, 0, 0.0694], ["Cl", "4i", 0.1521, 0, 0.7116]], "relaxed_in": null, "starting_structure": "a calculated one from the Alexandria database"}, "notes_on_the_results": {"notes": ["The electrons settled in another state when the bands were calculated."]}, "run_times": {"relaxation_and_ground_state": ["The learned potential PET-MAD, first guess at the structure, which DFT may not use (12 atoms): 18 s on 4 vCPUs (Intel Xeon).", "r²SCAN+rVV10 single point, 9 runs (12 atoms, spin-polarised): from 4.3 min (24 k-points) to 17 min (36 k-points) on 4 vCPUs (Intel Xeon), summing to 91 min.", "r²SCAN+rVV10 single point, 43 runs (spin-polarised): from 50 s (12 atoms, 54 k-points, light settings) to 50 min (24 atoms, 60 k-points) on 16 vCPUs, summing to 3.9 h.", "r²SCAN+rVV10 single point, 3 runs (24 atoms, spin-polarised): from 22 min (132 k-points) to 59 min (120 k-points) on 32 vCPUs (Intel Xeon), summing to 2.0 h.", "r²SCAN+rVV10 relaxation, with its SCF unconverged, 3 runs (spin-polarised): from 4.2 min (24 atoms, 24 k-points) to 7.9 min (24 atoms, 60 k-points) on 16 vCPUs, summing to 16 min.", "r²SCAN+rVV10 relaxation, 5 runs (spin-polarised): from 21 min (12 atoms, 120 k-points, 10 steps) to 52 min (24 atoms, 60 k-points, 6 steps) on 32 vCPUs (Intel Xeon), summing to 2.6 h.", "r²SCAN+rVV10 relaxation, 7 runs (spin-polarised): from 82 s (12 atoms, 36 k-points, 2 steps) to 29 min (12 atoms, 300 k-points, 6 steps) on 16 vCPUs (Intel Xeon), summing to 74 min.", "r²SCAN+rVV10 single point, 2 runs (12 atoms, light settings): 14 s (36 k-points) and 16 s (54 k-points) on 4 vCPUs (Intel Xeon).", "r²SCAN+rVV10 single point, 13 runs (24 atoms, spin-polarised, light settings): from 22 s to 83 s (both of those: 18 k-points) on 16 vCPUs, summing to 8.4 min.", "r²SCAN+rVV10 single point, with its SCF unconverged (12 atoms, 54 k-points, spin-polarised, light settings): 2.6 min on 16 vCPUs (Intel Xeon).", "r²SCAN+rVV10 relaxation, stopped by an error (12 atoms, 324 k-points, spin-polarised): 6.1 min on 16 vCPUs (Intel Xeon).", "r²SCAN+rVV10 single point with band energies, 5 runs (12 atoms, 108 k-points, bands at 117 k-points, spin-polarised): 2.8 to 8.5 min each on 16 vCPUs, summing to 24 min.", "Together these used 254 vCPU-hours."]}}